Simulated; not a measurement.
{"formula": "Cu2Al2TeS3", "space_group": "C2", "property": "point defect", "of": {"defect": "V on Cu's site"}, "method": {"name": "DD-RSH-CAM supercell at one k-point, with the atoms held where r²SCAN left them after a search in PBEsol, and corrected for its size", "program": "VASP 6.6.1, with our DFT code for the band gap and the permittivities, and pydefect 0.10.1 for the correction", "known_error": "Only four levels of V to Ni in semiconductors were checked, which were 0.5 eV from measured ones on average and up to 1.2."}, "notes": ["Charges from +4 to −2 were calculated, in a supercell of 48 atoms whose images lie 10.2 Å apart. There, at one mean-value k-point, away from Γ, VASP relaxed 41 defect structures with PBEsol, and then, with r²SCAN, the best at each charge that the defect held. A relaxation stops, often at its first step in the second functional, once it is predicted to gain under 4 meV more in the first or 8 meV in the second, and that gain is counted. One that runs out of steps may have up to 50 meV left. The size correction (after Kumagai and Oba) uses a static permittivity of 8.5 to 9.1 by axis.", "Where V has a partly filled d or f shell, its levels are less sure, since its structures and spins come from semilocal functionals, and a hybrid too can misplace such a shell.", "Only the nearest neighbours are listed, so longer bonds may be left out.", "The remaining notes are on the crystal's structure and ground state.", "r²SCAN puts Cu's and Ag's filled d levels too high, so such a compound's gap is typically 0.6 to 1.1 eV too narrow, and can close."], "caution": "Some of these results are doubtful; see the notes after them.", "values": {"host_band_gap_eV": 2.93}, "structure": {"cell": {"a": 12.073, "b": 5.477, "c": 5.485, "beta": 116.09}, "sites": [["Cu", "4c", 0.1373, 0, 0.8612], ["Al", "4c", 0.1321, 0.5441, 0.4006], ["Te", "2a", 0, 0.2658, 0], ["S", "2b", 0, 0.7727, 0.5], ["S", "4c", 0.25, 0.2785, 0.7402]], "relaxed_in": "r²SCAN", "starting_structure": "a calculated one from the Open Quantum Materials Database"}, "ground_state": {"method": "r²SCAN", "program": "our DFT code", "energy_above_hull_meV_per_atom": 46, "magnetic_order": "none"}, "notes_on_the_results": {"notes": ["VASP then ran DD-RSH-CAM on six of the defect's structures and on the perfect cell, with the atoms held. Those are the states that were stable in r²SCAN or might become so, with any other spin that lay lowest in PBEsol but that neither of the two could hold, and the hybrid hasn't tested any other charge. The valence-band top is the perfect cell's highest level, moved by r²SCAN's step from its k-point to the true top, and the gap of 2.9 eV is DD-RSH-CAM's by our DFT code. These values leave out spin–orbit coupling, which hardly changes the ground state's gap. DD-RSH-CAM's share of exact exchange falls from 100% at short range to 15% at long range, which is the inverse of the crystal's electronic permittivity, and is half way between at 0.4 Å. In our tests DD-RSH-CAM gives Cu₂O its measured gap, but makes those of CuCl, CuBr and CuI 0.5 to 0.8 eV too wide.", "As the Fermi level rises through the gap, the defect's charge seems to go from +4 to +1, then 0, then −1. (+4/+1) isn't settled: at a charge of +3, a further electron may well be held like the one before it, but this method can't show by how much. Whatever that state's energy, the charges +4 and +2 cross 0.68 eV above the valence-band top and 2.24 eV below the conduction-band bottom. The charge of +1 may not be stable at all, since the state at a charge of +3 may lie lower. (+1/0) isn't settled, and came out 2.09 eV above the valence-band top and 0.83 eV below the conduction-band bottom. (0/−1) isn't settled, and came out 2.47 eV above the valence-band top and 0.46 eV below the conduction-band bottom.", "Counting from the valence-band top, the study from r²SCAN's energies, in HSE06's gap of 2.4 eV, has (+2/+1) at 0.22 eV; (+1/0) at 1.69 eV; (0/−1) at 2.14 eV. That puts (+2/+1) 2.16 eV, (+1/0) 0.69 eV and (0/−1) 0.24 eV below HSE06's conduction-band bottom.", "At a charge of +4, with four unpaired electrons and 92% of the atoms' spin on one V and two Cu, it has 3 S at 2.36 Å and 1 Te at 2.60 Å, where Cu had 3 S at 2.31 to 2.34 Å and 1 Te at 2.56 Å. At a charge of +1, with three unpaired electrons and 96% of the atoms' spin on one V, it has 3 S at 2.41 to 2.48 Å and 1 Te at 2.76 Å, where Cu had 3 S at 2.31 to 2.34 Å and 1 Te at 2.56 Å, and lies 0.3 Å off the site. At a charge of 0, with four unpaired electrons and 91% of the atoms' spin on one V, it has 3 S at 2.43 to 2.48 Å and 1 Te at 2.87 Å, where Cu had 3 S at 2.31 to 2.34 Å and 1 Te at 2.56 Å, and lies 0.4 Å off the site. At a charge of −1, with three unpaired electrons and 95% of the atoms' spin on one V, it has 3 S at 2.43 to 2.53 Å, 2 Al at 2.74 to 2.92 Å and 1 Te at 2.87 Å, where Cu had 3 S at 2.31 to 2.34 Å and 1 Te at 2.56 Å, and lies 0.4 Å off the site.", "These further numbers aren't settled. By DD-RSH-CAM's own states, at +4, +2, +1, 0, −1 and −2, (+4/+1) lies 0.32 eV above the valence-band top."]}, "run_times": {"this_property": ["Our DFT code, r²SCAN DFPT permittivity and Born charges with their ground state (8 atoms, 96 k-points, further k-points of its own for the field's response): 50 s on 16 vCPUs (AMD EPYC).", "Our DFT code, RPA@r²SCAN dielectric matrix at one q-point with its ground state (8 atoms, 4 k-points, 679 empty bands, 150 eV screening cutoff): 13 s on 16 vCPUs (AMD EPYC).", "Our DFT code, DD-RSH-CAM single point (8 atoms, 60 k-points): 76 s on 16 vCPUs (AMD EPYC).", "Our DFT code, DD-RSH-CAM's screened stand-in single point with band energies (8 atoms, 60 k-points, bands at 4 k-points): 2.2 min on 16 vCPUs (AMD EPYC).", "Our DFT code, r²SCAN single point (8 atoms, 60 k-points): 9 s on 4 vCPUs (AMD EPYC).", "Our DFT code, HSE06 single point with band energies (8 atoms, 60 k-points, bands at 4 k-points): 75 s on 16 vCPUs (AMD EPYC).", "Our DFT code, r²SCAN single point with band energies (8 atoms, 128 k-points, bands at 4 k-points): 7 s on 4 vCPUs (AMD EPYC).", "Our DFT code, r²SCAN DFPT Γ-point phonons, permittivity and Born charges with their ground state (8 atoms, 96 k-points, further k-points of its own for the field's response): 49 s on 16 vCPUs (AMD EPYC).", "pydefect, finite-size charge corrections, 45 runs: 2 to 3 s each on 4 vCPUs (AMD EPYC), summing to 99 s.", "Its runs, timed or not, include those on the perfect crystal, and the semilocal search for the defect's structures."]}}